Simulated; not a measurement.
{"formula": "Ta2V4Zn3N3", "space_group": "C2/c", "property": "Bader charges", "method": {"name": "r²SCAN, with Bader's analysis of the density", "program": "our DFT code", "known_error": "In our tests on over 100 crystals, our DFT code's and VASP's mean charges of an element differed by 0.01 e in the median, and by about 0.3 e at most, in perchlorates, where our DFT code's match a calculation with all the electrons."}, "notes": ["A Bader charge is not an oxidation state: in a salt it's usually smaller, and in an alloy it also counts how the atoms share the space.", "Our own script averages the atoms' charges, and gives any maximum of the density on a bond between two like atoms of a non-metal or metalloid to those atoms.", "Electrons between the atoms, as in an electride, count as an atom's unless the density has a maximum there.", "The values leave out spin–orbit coupling."], "structure": {"cell": {"a": 8.77, "b": 5.068, "c": 13.054, "beta": 102.89}, "sites": [["Ta", "8f", 0.0436, 0.0829, 0.8812], ["V", "8f", 0.1074, 0.418, 0.0745], ["V", "8f", 0.225, 0.4145, 0.4253], ["Zn", "4e", 0, 0.4341, 0.25], ["Zn", "8f", 0.2414, 0.1584, 0.2492], ["N", "4c", 0.25, 0.25, 0], ["N", "8f", 0.0764, 0.2295, 0.4999]], "relaxed_in": "r²SCAN", "starting_structure": "a calculated one from the Open Quantum Materials Database"}, "values": {"mean_charges_e": {"Ta": 1.16, "V": 1.14, "Zn": -0.56, "N": -1.74}, "mean_basin_volumes_Å3": {"Ta": 15.5, "V": 9.4, "Zn": 14.8, "N": 9.4}}, "ground_state": {"method": "r²SCAN", "program": "our DFT code", "energy_above_hull_meV_per_atom": 56, "magnetic_order": "none"}, "run_times": {"this_property": ["Our DFT code, r²SCAN single point with Bader charges (24 atoms, 300 k-points): 54 s on 16 vCPUs (Intel Xeon)."]}}